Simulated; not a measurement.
{"formula": "SbOF3", "space_group": "Imma", "property": "Mössbauer parameters", "of": {"nucleus": "121Sb"}, "method": {"name": "r²SCAN+rVV10", "program": "dft", "known_error": "In our tests its isomer shifts missed 16 measured ones by 0.5 mm/s on average, and its quadrupole couplings missed 83 measured ones of various elements, three of them Sb's, by 10% in the median."}, "notes": ["The parameters are for atoms at rest. Velocities are for the γ ray of 37.13 keV. The coupling is eQVzz, for the ground level's tabulated quadrupole moment Q of −543 mb (Stone, IAEA, INDC(NDS)-0833, 2021).", "The isomer shift is against InSb, from the density at the nucleus by a straight line that is fitted to the measured shifts of 16 sites. In our tests that line put InSb itself at +0.47 mm/s, and not at zero. How well it ranks similar crystals hasn't been tested.", "Spin–orbit coupling is left out, which can move the gradients at and beside Sb. In our tests it moved some heavy elements' by next to nothing, and Bi's in Bi₂Se₃ by over half.", "The remaining notes are on the crystal's structure and ground state.", "The gap of a halide in r²SCAN+rVV10 is typically 25 to 35% too narrow, by our tests."], "caution": "The crystal's structure or ground state is in some doubt; see the notes after the results.", "values": {"sites": {"Sb": {"isomer_shift_mm_per_s": 7.67, "quadrupole_coupling_mm_per_s": -16.43, "Vzz_1e21_V_per_m2": 37.5, "asymmetry": 0.38, "Vzz_axis": "at 90° to its shortest bond (to F)"}}}, "structure": {"cell": {"a": 6.158, "b": 7.464, "c": 5.718}, "sites": [["Sb", "4c", 0.25, 0.25, 0.25], ["O", "4e", 0, 0.25, 0.0469], ["F", "4e", 0, 0.25, 0.4922], ["F", "8g", 0.25, -0.0022, 0.25]], "relaxed_in": "r²SCAN+rVV10", "starting_structure": "a calculated one from the Alexandria database"}, "ground_state": {"method": "r²SCAN+rVV10", "program": "dft", "energy_above_hull_meV_per_atom": 95, "magnetic_order": "none"}, "notes_on_the_results": {"notes": ["By Löwdin's projections, Sb's valence shell holds 0.97 s and 1.55 p electrons, of which the p orbital along the axis of Vzz holds 0.47 electrons, and the two across it 0.54 each on average. These counts move charge from anions to cations, so they compare only between sites with like neighbours, and to about 0.03 electron. In our tests an imbalance of under 0.2 electron followed the gradient poorly. In a few test crystals an s electron was worth about −19 mm/s of shift, and a p electron +1.", "The remaining notes are on the crystal's structure and ground state.", "Another structure of this formula, one built by analogy with a form of IOF₃, in space group P2_12_12_1, whose strongest bonds, judged by their lengths, form a three-dimensional network, lies 89 meV per atom below the crystal."]}, "run_times": {"this_property": ["r²SCAN+rVV10 single point with electric field gradients (10 atoms, 288 k-points): 25 s on 4 vCPUs (Intel Xeon).", "r²SCAN+rVV10 single point (10 atoms, 288 k-points): 31 s on 4 vCPUs (Intel Xeon).", "Together these used 3.7 vCPU-minutes."]}}